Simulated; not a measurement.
{"formula": "MgFeB14", "space_group": "Imma", "property": "electric field gradients and quadrupole couplings", "method": {"name": "r²SCAN", "program": "dft", "known_error": "In our tests on 74 crystals, none a known magnet or with a U, 83 quadrupole couplings lay typically 10% from the measured ones, but small ones can be far off, and in four salts with nearly degenerate d orbitals Fe's Mössbauer splittings were mostly 1.6 to 3 times too large."}, "notes": ["The gradients are for atoms at rest. Vzz is the tensor's principal value of largest size. A coupling is the size of eQVzz/h, for the isotope's tabulated quadrupole moment Q (Stone, IAEA, INDC(NDS)-0833, 2021). A site's number counts its element's sites in the structure's order.", "The gradients are those of the magnetic state, whose order, uneven filling of the orbitals or slight distortion can give a site a gradient or an asymmetry that the structure's symmetry forbids. Where it makes a site's atoms differ, the largest is given. An NQR line leaves out the hyperfine field of that order, which would split it.", "The remaining notes are on the crystal's structure and ground state.", "r²SCAN puts the magnetic metals Cr, Fe and Co too low in energy beside many of their compounds, so one that has been made can seem unstable, most of all where that element is among its competing phases.", "A non-collinear magnetic order, of which none was calculated, may be lower.", "In an intermetallic compound, boride, carbide or silicide of a transition metal, the gap in r²SCAN can be too wide as well as too narrow.", "r²SCAN can choose the wrong magnetic order, or give one to a crystal that really has none."], "caution": "Some of these results are doubtful; see the notes after them.", "structure": {"cell": {"a": 5.897, "b": 10.314, "c": 8.129}, "sites": [["Mg", "4e", 0, 0.25, 0.6406], ["Fe", "4c", 0.25, 0.25, 0.25], ["B", "8h", 0, 0.0871, 0.172], ["B", "8h", 0, 0.1448, 0.3804], ["B", "8h", 0, 0.1668, 0.9688], ["B", "16j", 0.1575, 0.0623, 0.8363], ["B", "16j", 0.2466, 0.0804, 0.0446]], "relaxed_in": "r²SCAN", "starting_structure": "a calculated one from the Alexandria database"}, "values": {"sites": {"Mg": {"Vzz_1e21_V_per_m2": 1.53, "asymmetry": 0.67, "isotope": "25Mg", "quadrupole_coupling_size_MHz": 7.36, "highest_NQR_line_MHz": 2.06}, "Fe": {"Vzz_1e21_V_per_m2": 5.57, "asymmetry": 0.81}, "B1": {"Vzz_1e21_V_per_m2": -0.62, "asymmetry": 0.74, "Vzz_axis": "towards a neighbouring B", "isotope": "11B", "quadrupole_coupling_size_MHz": 0.61, "highest_NQR_line_MHz": 0.332}, "B2": {"Vzz_1e21_V_per_m2": 1.31, "asymmetry": 0.44, "Vzz_axis": "at 72° to its shortest bond (to B)", "isotope": "11B", "quadrupole_coupling_size_MHz": 1.28, "highest_NQR_line_MHz": 0.661}, "B3": {"Vzz_1e21_V_per_m2": -1.38, "asymmetry": 0.19, "Vzz_axis": "along b (towards a neighbouring B)", "isotope": "11B", "quadrupole_coupling_size_MHz": 1.36, "highest_NQR_line_MHz": 0.683}, "B4": {"Vzz_1e21_V_per_m2": -0.81, "asymmetry": 0.32, "Vzz_axis": "towards a neighbouring B", "isotope": "11B", "quadrupole_coupling_size_MHz": 0.791, "highest_NQR_line_MHz": 0.402}, "B5": {"Vzz_1e21_V_per_m2": -0.92, "asymmetry": 0.56, "Vzz_axis": "towards a neighbouring B", "isotope": "11B", "quadrupole_coupling_size_MHz": 0.908, "highest_NQR_line_MHz": 0.477}}}, "ground_state": {"method": "r²SCAN", "program": "dft", "energy_above_hull_meV_per_atom": 40, "magnetic_order": "antiferromagnetic"}, "notes_on_the_results": {"notes": ["By Löwdin's projections, B2's p orbital along the axis of Vzz holds 0.78 electrons, and the two across it 0.98 each on average; B3's p orbital along the axis of Vzz holds 0.94 electrons, and the two across it 0.76 each on average; B5's p orbital along the axis of Vzz holds 0.89 electrons, and the two across it 0.76 each on average. These counts move charge from anions to cations, so they compare only between sites with like neighbours, and to about 0.03 electron. In our tests an imbalance of under 0.2 electron followed the gradient poorly.", "Where the asymmetry is near 1, Vzz's sign and axis say little."]}, "run_times": {"this_property": ["r²SCAN single point with electric field gradients (64 atoms, 90 k-points, spin-polarised): 29 s on 16 vCPUs (AMD EPYC).", "r²SCAN single point (64 atoms, 90 k-points, spin-polarised): 55 s on 16 vCPUs (AMD EPYC).", "Together these used 22 vCPU-minutes."]}}